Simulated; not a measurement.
{"formula": "Pt2ZrAl", "space_group": "P6_3/mmc", "property": "electric field gradients and quadrupole couplings", "method": {"name": "r²SCAN", "program": "dft", "known_error": "These runs use's own PAW data, which differ from the ground state's."}, "notes": ["The gradients are for atoms at rest. Vzz is the tensor's principal value of largest size. A coupling is the size of eQVzz/h, for the isotope's tabulated quadrupole moment Q (Stone, IAEA, INDC(NDS)-0833, 2021).", "Spin–orbit coupling is left out, which can move the gradients at and beside Pt. In our tests it moved some heavy elements' by next to nothing, and Bi's in Bi₂Se₃ by over half.", "We haven't compared a gradient at Pt with measurement, so the known error doesn't cover it."], "caution": "Some of these results are doubtful; see the notes after them.", "values": {"sites": {"Zr": {"Vzz_1e21_V_per_m2": -8.29, "asymmetry": 0.0, "isotope": "91Zr", "quadrupole_coupling_size_MHz": 35.3, "highest_NQR_line_MHz": 10.6}, "Pt": {"Vzz_1e21_V_per_m2": -10.8, "asymmetry": 0.0, "Vzz_axis": "along c (towards a neighbouring Pt)"}, "Al": {"Vzz_1e21_V_per_m2": 4.02, "asymmetry": 0.0, "isotope": "27Al", "quadrupole_coupling_size_MHz": 14.3, "highest_NQR_line_MHz": 4.28}}}, "structure": {"cell": {"a": 4.272, "c": 8.684}, "sites": [["Zr", "2c", "1/3", "2/3", 0.25], ["Pt", "4f", "1/3", "2/3", 0.587], ["Al", "2a", 0, 0, 0]], "relaxed_in": "r²SCAN", "starting_structure": "a guess, made by putting other elements into a known structure and scaling its cell"}, "ground_state": {"method": "r²SCAN", "program": "dft", "energy_above_hull_meV_per_atom": 0, "magnetic_order": "none"}, "notes_on_the_results": {"notes": ["By Löwdin's projections in the DFT code, Pt's d orbitals hold 8.96 electrons, and dxy + dx²−y² − (dxz + dyz)/2 − dz² is −0.03, with z along the axis of Vzz. These counts move charge from anions to cations, so they compare only between sites with like neighbours, and to about 0.03 electron. A positive imbalance makes Vzz more positive, but uneven p orbitals, which aren't counted, often outweigh it.", "The gradient at Pt is what is left of large parts that cancel.", "At Zr and Al, a coarser mesh of k-points may change the gradient by up to a quarter, or by 0.04 × 10²¹ V/m² where it is small."]}, "run_times": {"this_property": ["r²SCAN single point with electric field gradients (8 atoms, 3,610 k-points): 98 s on 4 vCPUs (Intel Xeon).", "r²SCAN single point with electric field gradients on a coarser k-mesh as a check (8 atoms, 1,800 k-points): 47 s on 4 vCPUs (Intel Xeon).", "r²SCAN single point (8 atoms, 864 k-points): 16 s on 4 vCPUs (AMD EPYC).", "Together these used 11 vCPU-minutes."]}}